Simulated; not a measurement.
{"formula": "C4H12Cu3Mo2N2O10", "space_group": "P-1", "property": "infrared spectrum", "method": {"name": "r²SCAN+U+rVV10 (U = 2.7 eV on Mo), from the harmonic vibrations at Γ and the Born charges, with those charges from Berry phases, and with the electronic permittivity in HSE06", "program": "dft", "known_error": "In our tests of r²SCAN on 200 measured infrared and Raman lines of 41 crystals, half of the frequencies were within 1.6% and nine in ten within 7%, soft ones worst, but no intensity was compared with a measurement; none of those tests was on a magnet."}, "notes": ["In our tests HSE06's electronic permittivity was 5% below the measured one in MnO, and 7 to 25% below PBEsol+U's in four oxides.", "By symmetry, the optical modes are 48Ag, seen in Raman spectra alone; and 48Au, seen in infrared spectra alone.", "Only a few kinds of bond are examined in naming a mode's motion, so it may also stretch others.", "The lines are at their harmonic, transverse frequencies. Stability away from Γ wasn't calculated. Intensities are areas, averaged over directions and for a mole of the formula as it's written. A relative one has the largest as 100, and is null where symmetry forbids the line. Only the main shares of the kinetic energy are given.", "Harmonic stretches of bonds to H lie several per cent above the real ones.", "The remaining notes are on the crystal's structure and ground state.", "r²SCAN binds monovalent Cu in oxides too weakly against divalent Cu and the metal, by about 0.1 eV for each Cu atom in our test against measurement. So it makes Cu₂O unstable against CuO and Cu, though the real one is stable.", "r²SCAN+U+rVV10 can choose the wrong magnetic order, or give one to a crystal that really has none."], "caution": "Some of these results are doubtful; see the notes after them.", "values": {"infrared_active_lines": 48, "strongest_line_cm-1": 732, "its_intensity_km_per_mol": 2946, "total_intensity_km_per_mol": 12779, "highest_polar_longitudinal_frequency_cm-1": 3569, "lines": [{"frequency_cm-1": 75, "symmetry": "Ag", "relative_intensity": null, "raman_active": true, "kinetic_energy": "Mo 42%, O 34%"}, {"frequency_cm-1": 89, "symmetry": "Au", "relative_intensity": 3, "raman_active": false, "kinetic_energy": "O 49%, Cu 32%, Mo 17%"}, {"frequency_cm-1": 97, "symmetry": "Ag", "relative_intensity": null, "raman_active": true, "kinetic_energy": "Mo 29%, C 23%, O 20%"}, {"frequency_cm-1": 101, "symmetry": "Ag", "relative_intensity": null, "raman_active": true, "kinetic_energy": "Mo 45%, O 25%, C 16%"}, {"frequency_cm-1": 113, "symmetry": "Ag", "relative_intensity": null, "raman_active": true, "kinetic_energy": "C 25%, Cu 24%, Mo 22%"}, {"frequency_cm-1": 117, "symmetry": "Au", "relative_intensity": 0, "raman_active": false, "kinetic_energy": "Cu 44%, Mo 28%, O 15%"}, {"frequency_cm-1": 122, "symmetry": "Au", "relative_intensity": 2, "raman_active": false, "kinetic_energy": "Cu 41%, O 30%, C 15%"}, {"frequency_cm-1": 128, "symmetry": "Au", "relative_intensity": 0, "raman_active": false, "kinetic_energy": "Cu 45%, C 28%"}, {"frequency_cm-1": 136, "symmetry": "Ag", "relative_intensity": null, "raman_active": true, "kinetic_energy": "Cu 51%, O 23%, Mo 22%"}, {"frequency_cm-1": 144, "symmetry": "Au", "relative_intensity": 1, "raman_active": false, "kinetic_energy": "O 47%, Cu 45%"}, {"frequency_cm-1": 150, "symmetry": "Au", "relative_intensity": 5, "raman_active": false, "kinetic_energy": "O 38%, Cu 23%, C 17%"}, {"frequency_cm-1": 161, "symmetry": "Ag", "relative_intensity": null, "raman_active": true, "kinetic_energy": "O 51%, Cu 31%"}, {"frequency_cm-1": 164, "symmetry": "Au", "relative_intensity": 1, "raman_active": false, "kinetic_energy": "C 31%, Cu 22%, O 18%"}, {"frequency_cm-1": 173, "symmetry": "Ag", "relative_intensity": null, "raman_active": true, "kinetic_energy": "O 79%"}, {"frequency_cm-1": 187, "symmetry": "Au", "relative_intensity": 0, "raman_active": false, "kinetic_energy": "O 64%, Cu 18%"}, {"frequency_cm-1": 203, "symmetry": "Au", "relative_intensity": 0, "raman_active": false, "kinetic_energy": "Cu 47%, O 35%"}, {"frequency_cm-1": 203, "symmetry": "Ag", "relative_intensity": null, "raman_active": true, "kinetic_energy": "Cu 57%"}, {"frequency_cm-1": 209, "symmetry": "Ag", "relative_intensity": null, "raman_active": true, "kinetic_energy": "O 49%, Mo 20%"}, {"frequency_cm-1": 221, "symmetry": "Au", "relative_intensity": 3, "raman_active": false, "kinetic_energy": "Cu 49%, O 31%"}, {"frequency_cm-1": 232, "symmetry": "Ag", "relative_intensity": null, "raman_active": true, "kinetic_energy": "O 61%"}, {"frequency_cm-1": 259, "symmetry": "Au", "relative_intensity": 0, "raman_active": false, "kinetic_energy": "O 43%, C 22%, Cu 16%"}, {"frequency_cm-1": 263, "symmetry": "Ag", "relative_intensity": null, "raman_active": true, "kinetic_energy": "C 35%, N 24%, Cu 18%", "motion": "turns C₄H₁₀N₂ groups"}, {"frequency_cm-1": 269, "symmetry": "Au", "relative_intensity": 1, "raman_active": false, "kinetic_energy": "H 45%, C 36%", "motion": "bends C₄H₁₀N₂ groups"}, {"frequency_cm-1": 278, "symmetry": "Ag", "relative_intensity": null, "raman_active": true, "kinetic_energy": "O 51%, Cu 21%"}, {"frequency_cm-1": 280, "symmetry": "Au", "relative_intensity": 0, "raman_active": false, "kinetic_energy": "O 38%, Cu 22%, C 20%"}, {"frequency_cm-1": 300, "symmetry": "Ag", "relative_intensity": null, "raman_active": true, "kinetic_energy": "O 81%"}, {"frequency_cm-1": 302, "symmetry": "Ag", "relative_intensity": null, "raman_active": true, "kinetic_energy": "O 88%"}, {"frequency_cm-1": 313, "symmetry": "Au", "relative_intensity": 8, "raman_active": false, "kinetic_energy": "O 79%"}, {"frequency_cm-1": 325, "symmetry": "Au", "relative_intensity": 2, "raman_active": false, "kinetic_energy": "O 87%"}, {"frequency_cm-1": 328, "symmetry": "Ag", "relative_intensity": null, "raman_active": true, "kinetic_energy": "O 93%"}, {"frequency_cm-1": 341, "symmetry": "Au", "relative_intensity": 6, "raman_active": false, "kinetic_energy": "O 84%"}, {"frequency_cm-1": 353, "symmetry": "Au", "relative_intensity": 4, "raman_active": false, "kinetic_energy": "O 81%"}, {"frequency_cm-1": 355, "symmetry": "Ag", "relative_intensity": null, "raman_active": true, "kinetic_energy": "O 91%"}, {"frequency_cm-1": 372, "symmetry": "Ag", "relative_intensity": null, "raman_active": true, "kinetic_energy": "O 78%"}, {"frequency_cm-1": 379, "symmetry": "Au", "relative_intensity": 2, "raman_active": false, "kinetic_energy": "O 76%, Cu 15%", "motion": "shifts OH groups"}, {"frequency_cm-1": 395, "symmetry": "Au", "relative_intensity": 3, "raman_active": false, "kinetic_energy": "O 80%", "motion": "shifts OH groups"}, {"frequency_cm-1": 425, "symmetry": "Ag", "relative_intensity": null, "raman_active": true, "kinetic_energy": "O 91%"}, {"frequency_cm-1": 433, "symmetry": "Au", "relative_intensity": 2, "raman_active": false, "kinetic_energy": "H 30%, N 30%, O 26%", "motion": "bends C₄H₁₀N₂ groups"}, {"frequency_cm-1": 436, "symmetry": "Au", "relative_intensity": 9, "raman_active": false, "kinetic_energy": "O 57%, Cu 18%"}, {"frequency_cm-1": 447, "symmetry": "Ag", "relative_intensity": null, "raman_active": true, "kinetic_energy": "O 93%"}, {"frequency_cm-1": 473, "symmetry": "Ag", "relative_intensity": null, "raman_active": true, "kinetic_energy": "O 89%"}, {"frequency_cm-1": 476, "symmetry": "Ag", "relative_intensity": null, "raman_active": true, "kinetic_energy": "H 37%, C 34%, N 22%", "motion": "bends C₄H₁₀N₂ groups"}, {"frequency_cm-1": 489, "symmetry": "Ag", "relative_intensity": null, "raman_active": true, "kinetic_energy": "C 61%, H 31%", "motion": "bends C₄H₁₀N₂ groups"}, {"frequency_cm-1": 503, "symmetry": "Au", "relative_intensity": 5, "raman_active": false, "kinetic_energy": "O 72%, Cu 23%"}, {"frequency_cm-1": 593, "symmetry": "Ag", "relative_intensity": null, "raman_active": true, "kinetic_energy": "N 64%, H 18%", "motion": "bends C₄H₁₀N₂ groups"}, {"frequency_cm-1": 681, "symmetry": "Au", "relative_intensity": 2, "raman_active": false, "kinetic_energy": "H 53%, N 32%", "motion": "bends C₄H₁₀N₂ groups"}, {"frequency_cm-1": 732, "symmetry": "Au", "relative_intensity": 100, "raman_active": false, "kinetic_energy": "O 80%, Mo 18%", "motion": "stretches Mo–O"}, {"frequency_cm-1": 741, "symmetry": "Ag", "relative_intensity": null, "raman_active": true, "kinetic_energy": "O 78%, Mo 18%", "motion": "stretches Mo–O"}, {"frequency_cm-1": 755, "symmetry": "Au", "relative_intensity": 82, "raman_active": false, "kinetic_energy": "O 74%, Mo 18%", "motion": "stretches Mo–O"}, {"frequency_cm-1": 760, "symmetry": "Ag", "relative_intensity": null, "raman_active": true, "kinetic_energy": "O 76%, Mo 19%", "motion": "stretches Mo–O"}, {"frequency_cm-1": 828, "symmetry": "Ag", "relative_intensity": null, "raman_active": true, "kinetic_energy": "O 64%, H 18%", "motion": "stretches Mo–O"}, {"frequency_cm-1": 829, "symmetry": "Au", "relative_intensity": 31, "raman_active": false, "kinetic_energy": "O 84%", "motion": "stretches Mo–O"}, {"frequency_cm-1": 848, "symmetry": "Ag", "relative_intensity": null, "raman_active": true, "kinetic_energy": "H 57%, C 28%", "motion": "bends C₄H₁₀N₂ groups"}, {"frequency_cm-1": 850, "symmetry": "Ag", "relative_intensity": null, "raman_active": true, "kinetic_energy": "C 43%, H 27%, N 22%"}, {"frequency_cm-1": 851, "symmetry": "Au", "relative_intensity": 16, "raman_active": false, "kinetic_energy": "H 89%", "motion": "turns OH groups"}, {"frequency_cm-1": 879, "symmetry": "Ag", "relative_intensity": null, "raman_active": true, "kinetic_energy": "H 86%", "motion": "turns OH groups"}, {"frequency_cm-1": 890, "symmetry": "Ag", "relative_intensity": null, "raman_active": true, "kinetic_energy": "H 68%, O 28%", "motion": "turns OH groups"}, {"frequency_cm-1": 896, "symmetry": "Au", "relative_intensity": 15, "raman_active": false, "kinetic_energy": "H 69%, O 24%", "motion": "turns OH groups"}, {"frequency_cm-1": 909, "symmetry": "Au", "relative_intensity": 3, "raman_active": false, "kinetic_energy": "C 37%, N 36%, H 25%", "motion": "stretches C–N symmetrically"}, {"frequency_cm-1": 916, "symmetry": "Au", "relative_intensity": 0, "raman_active": false, "kinetic_energy": "C 39%, H 38%, N 15%"}, {"frequency_cm-1": 928, "symmetry": "Au", "relative_intensity": 12, "raman_active": false, "kinetic_energy": "O 76%", "motion": "stretches Mo–O"}, {"frequency_cm-1": 949, "symmetry": "Ag", "relative_intensity": null, "raman_active": true, "kinetic_energy": "O 83%", "motion": "stretches Mo–O"}, {"frequency_cm-1": 1014, "symmetry": "Ag", "relative_intensity": null, "raman_active": true, "kinetic_energy": "C 65%, H 30%"}, {"frequency_cm-1": 1020, "symmetry": "Au", "relative_intensity": 0, "raman_active": false, "kinetic_energy": "H 61%, C 37%", "motion": "bends C₄H₁₀N₂ groups"}, {"frequency_cm-1": 1042, "symmetry": "Au", "relative_intensity": 0, "raman_active": false, "kinetic_energy": "H 47%, C 44%", "motion": "bends C₄H₁₀N₂ groups"}, {"frequency_cm-1": 1071, "symmetry": "Ag", "relative_intensity": null, "raman_active": true, "kinetic_energy": "H 66%, C 22%", "motion": "bends C₄H₁₀N₂ groups"}, {"frequency_cm-1": 1080, "symmetry": "Au", "relative_intensity": 2, "raman_active": false, "kinetic_energy": "C 56%, N 31%", "motion": "stretches C–N antisymmetrically"}, {"frequency_cm-1": 1118, "symmetry": "Ag", "relative_intensity": null, "raman_active": true, "kinetic_energy": "C 40%, N 39%, H 20%", "motion": "stretches C–N antisymmetrically"}, {"frequency_cm-1": 1179, "symmetry": "Ag", "relative_intensity": null, "raman_active": true, "kinetic_energy": "H 91%", "motion": "bends C₄H₁₀N₂ groups"}, {"frequency_cm-1": 1187, "symmetry": "Au", "relative_intensity": 4, "raman_active": false, "kinetic_energy": "H 81%", "motion": "bends C₄H₁₀N₂ groups"}, {"frequency_cm-1": 1270, "symmetry": "Ag", "relative_intensity": null, "raman_active": true, "kinetic_energy": "H 68%, C 22%", "motion": "bends C₄H₁₀N₂ groups"}, {"frequency_cm-1": 1276, "symmetry": "Au", "relative_intensity": 0, "raman_active": false, "kinetic_energy": "H 83%", "motion": "bends C₄H₁₀N₂ groups"}, {"frequency_cm-1": 1331, "symmetry": "Ag", "relative_intensity": null, "raman_active": true, "kinetic_energy": "H 78%", "motion": "bends C₄H₁₀N₂ groups"}, {"frequency_cm-1": 1352, "symmetry": "Au", "relative_intensity": 0, "raman_active": false, "kinetic_energy": "H 78%, C 17%", "motion": "bends C₄H₁₀N₂ groups"}, {"frequency_cm-1": 1359, "symmetry": "Ag", "relative_intensity": null, "raman_active": true, "kinetic_energy": "H 80%, C 18%", "motion": "bends C₄H₁₀N₂ groups"}, {"frequency_cm-1": 1367, "symmetry": "Au", "relative_intensity": 0, "raman_active": false, "kinetic_energy": "H 80%", "motion": "bends C₄H₁₀N₂ groups"}, {"frequency_cm-1": 1380, "symmetry": "Ag", "relative_intensity": null, "raman_active": true, "kinetic_energy": "H 82%, C 16%", "motion": "bends C₄H₁₀N₂ groups"}, {"frequency_cm-1": 1398, "symmetry": "Au", "relative_intensity": 0, "raman_active": false, "kinetic_energy": "H 75%, C 22%", "motion": "bends C₄H₁₀N₂ groups"}, {"frequency_cm-1": 1467, "symmetry": "Au", "relative_intensity": 5, "raman_active": false, "kinetic_energy": "H 84%", "motion": "bends C₄H₁₀N₂ groups"}, {"frequency_cm-1": 1473, "symmetry": "Ag", "relative_intensity": null, "raman_active": true, "kinetic_energy": "H 95%", "motion": "bends C₄H₁₀N₂ groups"}, {"frequency_cm-1": 1480, "symmetry": "Au", "relative_intensity": 2, "raman_active": false, "kinetic_energy": "H 93%", "motion": "bends C₄H₁₀N₂ groups"}, {"frequency_cm-1": 1489, "symmetry": "Au", "relative_intensity": 2, "raman_active": false, "kinetic_energy": "H 93%", "motion": "bends C₄H₁₀N₂ groups"}, {"frequency_cm-1": 1494, "symmetry": "Ag", "relative_intensity": null, "raman_active": true, "kinetic_energy": "H 86%", "motion": "bends C₄H₁₀N₂ groups"}, {"frequency_cm-1": 1500, "symmetry": "Ag", "relative_intensity": null, "raman_active": true, "kinetic_energy": "H 92%", "motion": "bends C₄H₁₀N₂ groups"}, {"frequency_cm-1": 3017, "symmetry": "Au", "relative_intensity": 1, "raman_active": false, "kinetic_energy": "H 94%", "motion": "stretches C–H"}, {"frequency_cm-1": 3018, "symmetry": "Ag", "relative_intensity": null, "raman_active": true, "kinetic_energy": "H 94%", "motion": "stretches C–H"}, {"frequency_cm-1": 3044, "symmetry": "Au", "relative_intensity": 3, "raman_active": false, "kinetic_energy": "H 94%", "motion": "stretches C–H symmetrically"}, {"frequency_cm-1": 3046, "symmetry": "Ag", "relative_intensity": null, "raman_active": true, "kinetic_energy": "H 95%", "motion": "stretches C–H symmetrically"}, {"frequency_cm-1": 3114, "symmetry": "Ag", "relative_intensity": null, "raman_active": true, "kinetic_energy": "H 91%", "motion": "stretches C–H antisymmetrically"}, {"frequency_cm-1": 3115, "symmetry": "Au", "relative_intensity": 3, "raman_active": false, "kinetic_energy": "H 91%", "motion": "stretches C–H"}, {"frequency_cm-1": 3117, "symmetry": "Au", "relative_intensity": 1, "raman_active": false, "kinetic_energy": "H 90%", "motion": "stretches C–H antisymmetrically"}, {"frequency_cm-1": 3118, "symmetry": "Ag", "relative_intensity": null, "raman_active": true, "kinetic_energy": "H 91%", "motion": "stretches C–H antisymmetrically"}, {"frequency_cm-1": 3253, "symmetry": "Au", "relative_intensity": 44, "raman_active": false, "kinetic_energy": "H 93%", "motion": "stretches N–H"}, {"frequency_cm-1": 3254, "symmetry": "Ag", "relative_intensity": null, "raman_active": true, "kinetic_energy": "H 93%", "motion": "stretches N–H"}, {"frequency_cm-1": 3560, "symmetry": "Au", "relative_intensity": 41, "raman_active": false, "kinetic_energy": "H 94%", "motion": "stretches O–H"}, {"frequency_cm-1": 3561, "symmetry": "Ag", "relative_intensity": null, "raman_active": true, "kinetic_energy": "H 94%", "motion": "stretches O–H"}]}, "structure": {"cell": {"a": 5.643, "b": 5.658, "c": 9.355, "alpha": 95.13, "beta": 91.89, "gamma": 100.23}, "sites": [["N", "2i", 0.0943, 0.518, 0.6492], ["H", "2i", 0.0776, 0.824, 0.4379], ["H", "2i", 0.0923, 0.1934, 0.3231], ["H", "2i", 0.242, 0.2138, 0.5759], ["H", "2i", 0.2521, 0.637, 0.6386], ["H", "2i", 0.2904, 0.4033, 0.0953], ["H", "2i", 0.275, 0.4777, 0.3771], ["Cu", "1a", 0, 0, 0], ["Cu", "2i", 0.1253, 0.4631, 0.8569], ["Mo", "2i", 0.4692, 0.9451, 0.1843], ["C", "2i", 0.0906, 0.3002, 0.549], ["C", "2i", 0.1036, 0.3598, 0.3932], ["O", "2i", 0.1256, 0.3546, 0.0545], ["O", "2i", 0.141, 0.904, 0.168], ["O", "2i", 0.361, 0.8348, 0.9158], ["O", "2i", 0.427, 0.337, 0.8253], ["O", "2i", 0.4656, 0.929, 0.6412]], "relaxed_in": "r²SCAN+U+rVV10 (U = 2.7 eV on Mo)", "starting_structure": "a measured one from the Crystallography Open Database"}, "ground_state": {"method": "r²SCAN+U+rVV10", "program": "dft", "energy_above_hull_meV_per_atom": 199, "magnetic_order": "antiferromagnetic"}, "notes_on_the_results": {"notes": ["The second strongest line, at 755 cm⁻¹, is 82% as strong as the strongest, so a small error could make them change places.", "The Born charges, as means over directions and each element's atoms, are −0.67 for N, 0.18 for H, 2.02 for Cu, 4.33 for Mo, 0.24 for C and −1.65 for O. A line's dipole needn't follow from the mean Born charges, since their principal values run from −0.12 to 0.89 for H, from 1.12 to 2.36 for Cu, from −0.21 to 0.75 for C and from −3.75 to −0.71 for O.", "The remaining notes are on the crystal's structure and ground state.", "The crystal has moments on Cu, which has no U, and in our tests on such compounds the gap in r²SCAN+U+rVV10 was typically a third of HSE06's."]}, "run_times": {"this_property": ["r²SCAN+U+rVV10 finite-difference Γ-point phonons with their ground state (66 atoms, 48 k-points, spin-polarised): 1.8 h on 16 vCPUs (Intel Xeon).", "r²SCAN+U+rVV10 single point with Berry-phase polarisation, 100 runs (66 atoms, 112 k-points, spin-polarised): 54 s to 7.0 min each on 16 vCPUs, summing to 5.9 h.", "HSE06 single point (66 atoms, 16 k-points, spin-polarised): 2.1 min on 16 vCPUs (Intel Xeon).", "HSE06 DFPT permittivity and Born charges with their ground state (66 atoms, 16 k-points, further k-points of its own for the field's response, spin-polarised): 32 min on 32 vCPUs (Intel Xeon).", "Together these used 141 vCPU-hours."]}}